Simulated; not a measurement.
{"formula": "Cs3Pb2I5Cl2", "space_group": "I4/mmm", "property": "orbital make-up of the electronic states", "method": {"name": "r²SCAN+rVV10, with Löwdin's projections of the states", "program": "our DFT code", "known_error": "In our tests on 61 crystals, our DFT code and VASP agreed within 0.05 eV on a centre and 1 point on a share nine times in ten, but another choice of orbitals often changes a share by 10 to 60% of itself, and typically moves a centre by 0.1 eV, or by 0.3 for an early metal's d and 0.7 for a metal's p."}, "notes": ["Our DFT code projects the states on free atoms' orbitals, made orthogonal by Löwdin's method, and our own script averages over energy, so counts and shares are approximate.", "A shell's centre is the mean energy of the middle 80% of its filled states, over all its element's atoms, and its marks are the means around their 10% and 90% points. Its count includes its share of the bonds, so a formally empty shell has one too.", "Energies are from the valence-band top, and states are counted down to −17 eV. A shell may have gaps between its marks, so its centre is a mean and needn't be a level. Weight in a distant band can pull a mark far out, and the centre too.", "The shares of the highest filled and the lowest empty state are means over any states that are degenerate with them. Those within 0.3 eV can differ, since a flatter band nearby can outweigh that state.", "The rest of the states lies in shells that aren't named, such as most elements' outer s, or in no orbital, as between the atoms. Most metals' empty p shells aren't projected on, so their neighbours' counts and shares take in part of that weight.", "The empty d shell of Cs isn't projected on, so the other atoms' shares take in part of that weight.", "These states are calculated without spin–orbit coupling, which would split Cs 5p, I 5p and Pb 6p.", "The remaining notes are on the crystal's structure and ground state.", "Without spin–orbit coupling, the gap in r²SCAN+rVV10 of a halide of Tl or Pb is typically about 10% too narrow.", "With spin–orbit coupling a gap in r²SCAN+rVV10 is usually too narrow, so it needn't be nearer the real one than the gap without."], "structure": {"cell": {"a": 6.279, "c": 29.472}, "sites": [["Cs", "2a", 0, 0, 0], ["Cs", "4e", 0, 0, 0.184], ["Pb", "4e", 0, 0, 0.3899], ["I", "2b", 0, 0, 0.5], ["I", "8g", 0, 0.5, 0.1015], ["Cl", "4e", 0, 0, 0.2966]], "relaxed_in": "r²SCAN+rVV10", "starting_structure": "a calculated one from the Alexandria database"}, "values": {"filled_shells": {"Cs 5p": {"electrons_per_atom": 6.0, "centre_eV": -8.13, "lower_mark_eV": -8.2, "upper_mark_eV": -8.1}, "Pb 6s": {"electrons_per_atom": 2.0, "centre_eV": -7.02, "lower_mark_eV": -9.5, "upper_mark_eV": -1.0}, "Pb 6p": {"electrons_per_atom": 1.6, "centre_eV": null, "lower_mark_eV": null, "upper_mark_eV": -1.8}, "I 5p": {"electrons_per_atom": 5.5, "centre_eV": -1.72, "lower_mark_eV": -3.2, "upper_mark_eV": -0.8}, "Cl 3p": {"electrons_per_atom": 5.7, "centre_eV": -2.22, "lower_mark_eV": -3.1, "upper_mark_eV": -1.6}}, "shares_within_0.3_eV_of_the_valence_band_top_percent": {"I 5p": 59, "Pb 6s": 24, "Cl 3p": 11, "Pb 6p": 4, "the rest": 2}, "shares_within_0.3_eV_of_the_conduction_band_bottom_percent": {"Pb 6p": 79, "I 5p": 5, "Cl 3p": 2, "the rest": 14}, "shares_of_the_highest_filled_state_percent": {"I 5p": 60, "Pb 6s": 27, "Cl 3p": 11, "Pb 6p": 1, "the rest": 1}, "shares_of_the_lowest_empty_state_percent": {"Pb 6p": 82, "Cl 3p": 2, "the rest": 16}}, "ground_state": {"method": "r²SCAN+rVV10", "program": "our DFT code", "energy_above_hull_meV_per_atom": 82, "magnetic_order": "none"}, "notes_on_the_results": {"notes": ["Part of Pb 6p lies far down, among the s bands, which pull its lower mark down to −12.4 eV, and can pull its centre too, which comes out at −4.19 eV, so neither is given as a value.", "The highest energy at which Cs 5p holds most of the states is −7.98 eV, with no empty range between that and the next filled states."]}, "run_times": {"this_property": ["Our DFT code, r²SCAN+rVV10 single point with density of states (12 atoms, 4×4×4 k-mesh, 9×9×9 k-mesh for the density of states): 57 s on 16 vCPUs (Intel Xeon)."]}}